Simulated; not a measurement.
{"formula": "Cs3U3SnS8", "space_group": "R-3m", "property": "electric field gradients and quadrupole couplings", "method": {"name": "r²SCAN+rVV10", "program": "dft", "known_error": "In our tests on 74 crystals, none a known magnet or with a U, 83 quadrupole couplings lay typically 10% from the measured ones, but small ones can be far off, and in four salts with nearly degenerate d orbitals Fe's Mössbauer splittings were mostly 1.6 to 3 times too large."}, "notes": ["The gradients are for atoms at rest. Vzz is the tensor's principal value of largest size. A coupling is the size of eQVzz/h, for the isotope's tabulated quadrupole moment Q (Stone, IAEA, INDC(NDS)-0833, 2021). A site's number counts its element's sites in the structure's order.", "Spin–orbit coupling is left out, which can move the gradients at and beside U and Sn. In our tests it moved some heavy elements' by next to nothing, and Bi's in Bi₂Se₃ by over half.", "The gradients are those of the magnetic state, whose order, uneven filling of the orbitals or slight distortion can give a site a gradient or an asymmetry that the structure's symmetry forbids. Where it makes a site's atoms differ, the largest is given. An NQR line leaves out the hyperfine field of that order, which would split it.", "The remaining notes are on the crystal's structure and ground state.", "A partly filled 5f shell has several states in r²SCAN, and a calculation can end in one that is up to 0.1 eV per atom above the lowest, with another gap and another ranking of the magnetic orders.", "The ground state's moments on uranium are the spins alone, without the orbital moments that spin–orbit coupling brings. The real moments on uranium, and their order, may be quite different, or they may vanish.", "r²SCAN puts the filled 5f levels of uranium too high and the empty ones too low, which can close a gap, and then makes its magnetic order unreliable.", "r²SCAN+rVV10 can give a metal moments that are too large, or that the real one lacks, and can choose the wrong order."], "caution": "Some of these results are doubtful; see the notes after them.", "values": {"sites": {"Cs": {"Vzz_1e21_V_per_m2": -13.0, "asymmetry": 0.71, "isotope": "133Cs", "quadrupole_coupling_size_MHz": 1.08, "highest_NQR_line_MHz": 0.219}, "U": {"Vzz_1e21_V_per_m2": null}, "Sn": {"Vzz_1e21_V_per_m2": -1.0, "asymmetry": 0.0}, "S1": {"Vzz_1e21_V_per_m2": -0.55, "asymmetry": 0.0, "Vzz_axis": "along c", "isotope": "33S", "quadrupole_coupling_size_MHz": 0.926, "highest_NQR_line_MHz": 0.463}, "S2": {"Vzz_1e21_V_per_m2": 3.23, "asymmetry": 0.09, "Vzz_axis": "towards a neighbouring Sn", "isotope": "33S", "quadrupole_coupling_size_MHz": 5.42, "highest_NQR_line_MHz": 2.71}}}, "structure": {"cell": {"a": 8.244, "c": 23.975}, "sites": [["Cs", "9d", 0.5, 0, 0.5], ["U", "9e", 0.5, 0, 0], ["Sn", "3a", 0, 0, 0], ["S", "6c", 0, 0, 0.2727], ["S", "18h", 0.1586, 0.8414, 0.6066]], "relaxed_in": "r²SCAN+rVV10", "starting_structure": "a calculated one from the Alexandria database"}, "ground_state": {"method": "r²SCAN+rVV10", "program": "dft", "energy_above_hull_meV_per_atom": 24, "magnetic_order": "ferromagnetic", "kind_of_order_is_decided_in_this_method": false}, "notes_on_the_results": {"notes": ["In 10²¹ V/m², Vzz comes out as +14.5 (asymmetry 0.40) at U. That isn't given as a value, since the f shell may be partly filled, and this calculation can't be relied on for which of its orbitals are filled.", "By Löwdin's projections, S1's p orbital along the axis of Vzz holds 1.53 electrons, and the two across it 1.53 each on average; S2's p orbital along the axis of Vzz holds 1.51 electrons, and the two across it 1.54 each on average. These counts move charge from anions to cations, so they compare only between sites with like neighbours, and to about 0.03 electron. In our tests an imbalance of under 0.2 electron followed the gradient poorly.", "At Cs and Sn, a coarser mesh of k-points may change the gradient by up to a quarter, or by 0.04 × 10²¹ V/m² where it is small.", "The remaining notes are on the crystal's structure and ground state.", "The magnetic order is undecided, since the lowest states are too close to rank with confidence."]}, "run_times": {"this_property": ["r²SCAN+rVV10 single point with electric field gradients, 2 runs (15 atoms, spin-polarised): 96 s (6×6×6 k-mesh) and 3.6 min (448 k-points) on 16 vCPUs (Intel Xeon).", "r²SCAN+rVV10 single point (15 atoms, 6×6×6 k-mesh, spin-polarised): 1.7 min on 16 vCPUs (Intel Xeon).", "Together these used 1.8 vCPU-hours."]}}